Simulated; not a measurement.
{"formula": "Pt3Cu2", "space_group": "R-3m", "property": "optical response and colour of a metal", "method": {"name": "r²SCAN", "program": "dft", "known_error": "In our tests on 21 metals, its reflectance near 633 nm missed the measured one by 4 percentage points in the median, but by 19 to 28 in copper, TiN and AuAl₂, and in an earlier test by 38 in VN."}, "notes": ["The spectrum is that of independent particles, without local fields or spin–orbit coupling. The free electrons' damping isn't calculated, but taken as 0.1 eV. The transitions between bands are smeared by 0.1 eV, and their lifetimes, which would smooth peaks and dips, are left out.", "A reflectance is a flat surface's at normal incidence, and the colour is that of its mirror reflection in daylight. They and ε are means over polarisations. The film is free-standing and has that mean ε, and the sunlight is AM1.5G. The sphere is far smaller than the wavelength, and a value for a range is a mean over photon energy.", "r²SCAN puts the filled d bands of Cu too high, so any transitions from them begin too low, in a true metal by some tenths of an eV.", "The lowest plasmon is taken as the first energy at which ε₁ rises through zero with an ε₂ under 2, or under 5 if that zero is sharp."], "values": {"unscreened_plasma_energy_of_free_electrons_eV": 7.23, "least_unscreened_plasma_energy_over_polarisations_eV": 5.51, "polarisation_of_plasmon_and_onset": "across c", "lowest_plasmon_eV": null, "interband_onset_eV": null, "reflectance_percent": {"450 nm": 62, "550 nm": 66, "633 nm": 71, "650 nm": 72}, "permittivity_at_633_nm": {"ε1": -14, "ε2": 17}, "interband_ε2": {"0.5 eV": 85, "0.75 eV": 58, "1 eV": 40, "1.25 eV": 32, "1.5 eV": 23, "2 eV": 16, "3 eV": 10, "5 eV": 5.1}, "plasmonic_quality_−ε1/ε2_at_633_nm": 0.83, "colour_CIELAB": {"L*": 85, "a*": 1, "b*": 4, "C*": 4}, "sunlight_absorbed_by_an_opaque_piece_percent": 26, "daylight_through_a_10_nm_film_percent": 24, "width_of_hyperbolic_range_eV": 0.0, "absorption_of_a_small_sphere_in_water_um2_per_um3": {"400 to 700 nm": 16, "700 to 1350 nm": 2.9}, "mean_interband_ε2_from_800_to_2500_nm": 45}, "structure": {"cell": {"a": 2.72, "c": 32.683}, "sites": [["Pt", "3a", 0, 0, 0], ["Pt", "6c", 0, 0, 0.2038], ["Cu", "6c", 0, 0, 0.3984]], "relaxed_in": "r²SCAN", "starting_structure": "a calculated one from the Alexandria database"}, "ground_state": {"method": "r²SCAN", "program": "dft", "energy_above_hull_meV_per_atom": 19, "magnetic_order": "none"}, "notes_on_the_results": {"notes": ["The free electrons' plasma energy is 7.23 eV (8.0 across c and 5.5 along c). The plasmon is given for light polarised across c, where the crystal conducts best. That polarisation's ε₁ first rises through zero at 5.72 eV, but with an ε₂ of 4.0 that is too damped to count as a plasmon. With such a loss a zero counts only if its width is under a fifth of its energy, and this one's width is 2.47 eV. That polarisation has no plasmon up to 24 eV.", "For light polarised across c, the ε₂ of the transitions between bands is already over 1 at 0.3 eV, the lowest energy that is looked at, so no onset is given.", "At 633 nm, by axis, ε is −17 + 16i across c and −8.8 + 20i along c. Depending on the polarisation, it reflects 74% across c and 63% along c, a contrast of 11 points.", "The absorption of a small sphere of it in water has no strong, clear peak between 0.5 and 5 eV, but rises to 90 μm² per μm³ by 5 eV. The sphere's plasmon needs ε₁ near −3.5 and a small ε₂.", "From 7.13 eV to 7.31 eV, ε₁ is negative for one polarisation and positive for another, and that is the widest of several such stretches. But to count as hyperbolic it has to be larger in size than ε₂ in both, and no such range is 0.05 eV wide. Within that stretch it comes nearest at 7.20 eV, where ε is −0.06 + 5.0i across c and 0.29 + 4.3i along c."]}, "run_times": {"this_property": ["r²SCAN single point with independent-particle optics (5 atoms, 1,024 k-points, 38 empty bands): 15 min on 4 vCPUs (AMD EPYC)."]}}